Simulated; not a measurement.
{"formula": "CoRe2O8", "space_group": "P-3m1", "property": "dielectric response", "method": {"name": "r²SCAN+U+rVV10 (U = 2.3 eV on Co) finite displacements for the vibrations and the Born charges, by forces and Berry phases, and HSE06 perturbation theory for the electronic permittivity, at 0 K, in its magnetic order", "program": "dft", "known_error": "In our tests of this method on magnetic insulators in which HSE06 gave a value, most of them with a U, the electronic permittivity was typically 5% from the measured one (12 crystals, whose mean errors reached 10%), and the static one typically 7% (15, many measured at room temperature, whose mean errors reached 21%), but no tested crystal was made of layers or chains."}, "notes": ["Perturbation theory here doesn't take r²SCAN with spin, so the electronic permittivity is HSE06's, on the same structure.", "The indices and the reflectance, at normal incidence, hold well below the gap and above the vibrations, and the polarisability is by Clausius and Mossotti's relation. A single permittivity is a mean over directions, and the single index and the reflectance follow from the mean electronic permittivity. The principal indices are listed lowest first, and the birefringence is their spread.", "Tensors have x along a and y in the plane of a and b, and a Born tensor is that of the atom at its site's listed position, with a row for each direction of the field. An element's sites are numbered in the structure's order.", "The listed frequencies are harmonic, at Γ and transverse, with each degenerate set given once, and a negative one is imaginary. Stability away from Γ wasn't calculated.", "The values leave out spin–orbit coupling.", "The remaining notes are on the crystal's structure and ground state.", "In our tests on oxides, the gap in r²SCAN with a U missed measured ones by 0.5 eV on average, and was about as often too wide as too narrow.", "r²SCAN+U+rVV10 can choose the wrong magnetic order, or give one to a crystal that really has none."], "caution": "Some of these results are doubtful; see the notes after them.", "structure": {"cell": {"a": 5.749, "c": 5.901}, "sites": [["Co", "1a", 0, 0, 0], ["Re", "2d", "1/3", "2/3", 0.291], ["O", "2d", "1/3", "2/3", 0.581], ["O", "6i", 0.1692, 0.8308, 0.195]], "relaxed_in": "r²SCAN+U+rVV10 (U = 2.3 eV on Co)", "starting_structure": "a calculated one from the Materials Project"}, "values": {"static_permittivity": null, "electronic_permittivity": 3.12, "ionic_permittivity": null, "refractive_index": 1.77, "principal_refractive_indices": [1.709, 1.795, 1.795], "birefringence": 0.086, "reflectance_below_the_gap": 0.077, "electronic_polarisability_Å3_per_formula_unit": 16.7, "static_permittivity_tensor": null, "electronic_permittivity_tensor": [[3.22, 0, 0], [0, 3.22, 0], [0, 0, 2.92]], "born_charges_e": [{"site": "Co", "mean": 2.95, "tensor": [[3.18, 0, 0], [0, 3.18, 0], [0, 0, 2.49]]}, {"site": "Re", "mean": 3.57, "tensor": [[3.7, 0, 0], [0, 3.7, 0], [0, 0, 3.32]]}, {"site": "O1", "mean": -1.03, "tensor": [[-0.51, 0, 0], [0, -0.51, 0], [0, 0, -2.07]]}, {"site": "O2", "mean": -1.34, "tensor": [[-2.1, 0.87, -0.74], [0.87, -1.09, 0.43], [-0.59, 0.34, -0.83]]}], "infrared_active_frequencies_cm-1": [126, 206, 232, 317, 323, 343, 950, 965, 1033], "permittivity_that_each_adds": null, "other_optical_frequencies_cm-1": [-35, 63, 102, 115, 163, 339, 343, 345, 915, 967, 1040], "highest_polar_longitudinal_frequency_cm-1": 1035}, "ground_state": {"method": "r²SCAN+U+rVV10", "program": "dft", "energy_above_hull_meV_per_atom": 0, "magnetic_order": "ferromagnetic", "kind_of_order_is_decided_in_this_method": false}, "notes_on_the_results": {"notes": ["Those differ slightly, which adds to the error of any difference between the runs, and can by itself fail a check.", "The static permittivity is too unsure to count as a result. A vibration at Γ is imaginary, at 35i cm⁻¹, so in r²SCAN+U+rVV10 the crystal would distort, unless zero-point motion or heat holds it. The ions' response holds only at a minimum. Moving the atoms along the vibration at 35i cm⁻¹ would lower the space group to C2/m, or further, depending on how its components are combined. As calculated, the static permittivity would be 4.97 in the plane of a and b and 4.12 along c, with a mean of 4.69.", "The lowest optical vibration's kinetic energy is 80% O and 20% Re, and the highest one's 100% O.", "By site, the lowest vibration's kinetic energy is 69% O2, 20% Re and 11% O1.", "The structure's symmetry forbids piezoelectricity.", "For comparison, the crystal was relaxed again and calculated wholly in PBEsol, with a U of 3.32 eV on Co, without dispersion forces. Its volume there is 8.8% larger. Its gap on the k-mesh is then 2.61 eV. That gives a mean electronic permittivity of 3.26 and a static one of 4.74, with the lowest vibration at 29 cm⁻¹. That relaxation, and any run in PBEsol with phonons or Berry phases, count in this record's times, but not in its values.", "The remaining notes are on the crystal's structure and ground state.", "The magnetic order is undecided, since the lowest states are too close to rank with confidence.", "The gap depends on the order: in r²SCAN+U+rVV10 and on the same k-points, another state, with opposed spins and no net moment, has a gap that is 0.07 eV wider."]}, "run_times": {"this_property": ["r²SCAN+U+rVV10 finite-difference Γ-point phonons with their ground state (11 atoms, 4×4×4 k-mesh, spin-polarised): 82 s on 16 vCPUs (AMD EPYC).", "r²SCAN+U+rVV10 single point with Berry-phase polarisation, 8 runs (11 atoms, 4×4×4 k-mesh, spin-polarised): 15 to 37 s each on 4 vCPUs (AMD EPYC), summing to 4.1 min.", "r²SCAN+U+rVV10 single point with Berry-phase polarisation, 2 runs (11 atoms, 4×4×4 k-mesh, spin-polarised): 13 s each on 16 vCPUs (AMD EPYC).", "HSE06 single point (11 atoms, 18 k-points, spin-polarised): 31 s on 16 vCPUs (AMD EPYC).", "HSE06 DFPT permittivity and Born charges with their ground state (11 atoms, 18 k-points, further k-points of its own for the field's response, spin-polarised): 1.8 min on 16 vCPUs (AMD EPYC).", "PBEsol+U single point (11 atoms, 4×4×4 k-mesh, spin-polarised): 10 s on 4 vCPUs (AMD EPYC).", "PBEsol+U search for the lowest filling of the orbitals, 2 runs (11 atoms, 18 k-points, spin-polarised, light settings): 4 to 78 s each on 4 vCPUs (AMD EPYC).", "PBEsol+U single point, 3 runs (11 atoms, spin-polarised): from 6 s (36 k-points, light settings) to 7 s (4×4×4 k-mesh) on 4 vCPUs (AMD EPYC), summing to 19 s.", "PBEsol+U relaxation, 2 runs (11 atoms, 4×4×4 k-mesh, spin-polarised): 9 s (2 steps) and 23 s (9 steps) on 4 vCPUs (AMD EPYC).", "PBEsol+U relaxation (11 atoms, 288 k-points, spin-polarised, 2 steps): 9 s on 16 vCPUs (AMD EPYC).", "PBEsol+U single point with band energies (11 atoms, 288 k-points, bands at 76 k-points, spin-polarised): 16 s on 16 vCPUs (AMD EPYC).", "PBEsol+U single point with band energies (11 atoms, 288 k-points, bands at 49 k-points, spin-polarised): 26 s on 4 vCPUs (AMD EPYC).", "PBEsol+U DFPT Γ-point phonons, permittivity and Born charges with their ground state (11 atoms, 5×5×5 k-mesh, spin-polarised): 4.6 min on 16 vCPUs (Intel Xeon).", "Together these used 2.9 vCPU-hours."]}}